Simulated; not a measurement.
{"material": "amorphous SiO₂/largely crystalline HfO₂ with an oxide layer of 50% La and 50% Sc", "family": "dipole layers between amorphous silica and largely crystalline hafnia", "design": {"dopant": "La", "codopant": "Sc", "share": 50}, "added_cations_1e14_per_cm2": {"La": 3.63, "Sc": 3.63}, "method": "Learned potentials made this structure. NEP89 quenched the two films, and PET-MAD relaxed them, and then, with every mass set to 25 u, melted the middle of the stack at 5000 K, held it at 3200 K for 4.5 ps, cooled it to 1400 K in 9 ps and then to 100 K, and relaxed it. r²SCAN at 500 eV (PAW, Γ point, dipole correction) then relaxed it for up to 12 steps, towards 0.12 eV/Å. Atoms tagged 0 stayed where the potentials put them, and those tagged 2 moved as one body. The undoped stacks' and crystalline oxides' values were calculated beforehand in the DFT code, with the same PAW files. A threshold shift is the vacuum step of a blank, which is the same stack with a layer of HfO₂, less this stack's.", "check_against_measurements": "This method missed its check: for six elements, differences between mean shifts were 0.32 V off, where 0.25 was allowed and predicting no change gives 0.44. That supports a large change's direction, and not its size. The other quantities are unchecked. Measured with Sc alone, in other stacks: −0.05 V for a whole film of its oxide, with fixed charge taken out (Adachi et al., ECS Transactions 11(4), 157, 2007).", "limits": "There is no silicon channel, gate metal or fixed charge, and the layer was put at the interface by hand. The potentials have no explicit long-range electrostatics. PET-MAD's energies favour large dipoles more than r²SCAN's do, so it probably exaggerates differences between layers. The slab's free faces can set its gap. The melt's height is fixed by an assumed volume for each oxide, which the added thickness mostly repeats.", "note": "This is one small glass. Its step scatters from glass to glass by 0.6 to 1.2 V, depending on the layer, so only the mean of many is a prediction. A state's shares are as the DFT code divides it among the atoms, and another division would give other shares.", "zero_of_the_shifts": "The blank only adds HfO₂ to HfO₂, which should shift nothing, yet its vacuum step lies 0.26 ± 0.05 V from that of the stack with no layer, for an unknown cause. So the zero of these shifts is unsure by about that much, and those from the blank were mostly more negative than the measured ones.", "threshold_shift_of_all_cells_V": {"mean": -0.437, "standard_error": 0.065, "cells": 128, "mean_from_the_stack_with_no_layer": -0.172}, "r2SCAN": {"vacuum_step_hafnia_less_silica_eV": -1.166, "slab_gap_eV": 4.539, "highest_filled_state_shares": {"O": 0.96, "Si": 0.0, "Hf": 0.04, "Sc": 0.0, "La": 0.0}, "lowest_empty_state_shares": {"O": 0.39, "Si": 0.0, "Hf": 0.6, "Sc": 0.01, "La": 0.0}, "threshold_shift_V": 0.15, "largest_force_left_eV_per_angstrom": 0.093, "dopants": {"La": {"effective_coordination_number": 5.45, "oxygen_bond_angstrom": 2.449, "share_of_its_oxygens_on_Si": 0.52, "share_of_its_oxygens_on_Hf": 0.48}, "Sc": {"effective_coordination_number": 4.89, "oxygen_bond_angstrom": 2.089, "share_of_its_oxygens_on_Si": 0.25, "share_of_its_oxygens_on_Hf": 0.7}}, "Si_O_Si_bridges": 43, "oxygens_on_one_Si": 10, "O_O_bonds": 0}, "structure_from_the_learned_potentials": {"cell_angstrom": [10.5, 10.5, 29.0], "elements": "O Si O O O Si Si Si Si O O Si O O O O Si O O O O O O Si O Si O O O O O Si O O O O Si O O Si O O Si O Si Si O O O Si Si Si Si O Si Si O Si O O O Si Si O O O O O O O O O O Hf O O O Hf Hf Hf O O O Hf O O O O Hf Hf Hf Hf O Hf Hf O O O O O Hf Hf O O O Hf Hf Hf O O O O O O O Hf O O O O O O O Hf O O Hf Hf Hf O O Hf O O O O Hf O O O O O O Hf O O O O O Sc La La O O Sc Sc O O O O La La Sc O", "tags": "10011101111111000001100011010111011110101011100001010001110100000111000122221112212121111111212211222121222122221112111221121212211122112211221211111111111111111111", "positions_angstrom": [[4.96, 7.028, 10.874], [4.524, 10.298, 5.787], [1.972, 4.996, 6.333], [3.462, 10.3, 10.023], [3.326, 3.657, 13.157], [2.714, 2.533, 12.194], [3.104, 3.962, 6.904], [8.655, 7.395, 11.543], [5.808, 8.397, 10.667], [0.906, 8.485, 10.363], [8.51, 6.458, 12.852], [0.512, 8.76, 11.932], [3.678, 1.205, 12.24], [7.541, 2.667, 10.131], [4.598, 0.019, 7.425], [3.506, 0.895, 5.124], [0.924, 6.164, 6.799], [7.426, 4.479, 6.18], [9.435, 8.549, 8.497], [9.75, 1.779, 11.374], [5.415, 9.641, 11.634], [1.912, 10.171, 6.729], [0.801, 6.593, 8.368], [9.848, 1.529, 6.132], [0.168, 4.722, 13.303], [0.002, 1.18, 12.652], [3.828, 8.836, 5.563], [7.476, 0.849, 12.104], [4.62, 3.964, 6.236], [6.737, 1.414, 14.597], [4.619, 4.436, 10.666], [10.468, 7.574, 9.351], [3.237, 8.404, 8.082], [9.4, 0.841, 13.87], [5.635, 5.541, 12.874], [2.245, 5.562, 10.695], [3.886, 10.205, 11.623], [7.57, 10.186, 7.381], [0.84, 10.293, 12.459], [2.565, 8.672, 6.607], [9.388, 8.77, 12.0], [9.697, 3.078, 6.538], [7.705, 0.484, 13.69], [7.306, 7.959, 10.93], [5.593, 5.571, 11.282], [2.15, 1.126, 6.007], [9.974, 0.565, 7.445], [9.91, 5.659, 6.415], [6.497, 2.114, 6.768], [3.118, 4.418, 10.005], [7.138, 0.727, 6.197], [8.275, 1.388, 10.792], [8.919, 4.444, 6.886], [8.658, 4.427, 8.505], [4.135, 9.626, 8.71], [7.346, 4.131, 9.423], [5.536, 8.938, 9.182], [9.199, 5.224, 13.723], [6.092, 4.233, 8.383], [1.029, 7.753, 13.054], [2.488, 2.455, 6.903], [8.942, 10.105, 8.263], [6.124, 3.7, 6.839], [1.508, 7.546, 6.125], [8.492, 1.073, 5.352], [7.052, 5.217, 10.592], [8.552, 0.232, 9.707], [9.554, 6.697, 10.385], [3.309, 4.565, 8.369], [6.03, 0.002, 5.251], [0.724, 1.404, 5.274], [2.528, 2.979, 10.63], [3.69, 2.859, 22.058], [5.44, 3.976, 22.339], [0.194, 5.386, 21.857], [5.434, 5.347, 23.808], [10.223, 9.86, 17.987], [6.985, 0.136, 19.786], [7.228, 5.59, 19.643], [7.193, 1.393, 23.449], [7.191, 0.136, 21.867], [7.457, 1.667, 18.653], [1.939, 0.097, 23.821], [5.697, 2.85, 18.489], [7.188, 8.11, 22.05], [5.378, 9.321, 20.187], [1.965, 9.49, 20.259], [8.957, 4.251, 20.141], [0.351, 7.086, 16.158], [3.647, 0.026, 19.69], [0.058, 5.491, 19.55], [3.06, 1.255, 16.707], [3.679, 5.387, 21.858], [9.058, 2.919, 18.304], [8.944, 3.975, 22.342], [8.937, 5.35, 23.809], [4.032, 4.013, 18.233], [5.546, 4.154, 20.221], [8.946, 0.097, 23.819], [5.441, 0.098, 23.822], [5.438, 9.228, 22.349], [3.884, 5.4, 19.687], [3.688, 0.135, 21.865], [3.13, 9.168, 12.573], [0.193, 2.86, 22.06], [3.684, 6.638, 23.443], [1.941, 3.977, 22.346], [0.345, 0.15, 19.684], [0.192, 0.138, 21.861], [0.187, 8.111, 22.053], [5.444, 2.54, 23.868], [1.933, 7.79, 23.872], [8.882, 6.799, 19.863], [7.187, 6.913, 17.908], [5.092, 1.691, 16.898], [3.692, 1.39, 23.449], [9.614, 1.912, 16.632], [9.452, 5.913, 15.223], [7.079, 9.448, 18.188], [1.943, 2.54, 23.876], [5.439, 7.788, 23.871], [10.4, 4.392, 17.839], [5.205, 1.381, 19.802], [7.186, 6.64, 23.438], [7.247, 4.152, 18.141], [7.183, 5.386, 21.853], [5.328, 8.063, 18.234], [8.939, 9.228, 22.345], [0.193, 1.389, 23.449], [3.74, 6.643, 18.033], [9.061, 8.294, 16.329], [8.818, 8.256, 18.388], [7.195, 2.861, 22.055], [8.934, 7.79, 23.87], [5.23, 5.196, 15.637], [2.23, 1.044, 18.592], [1.937, 9.228, 22.346], [3.686, 8.111, 22.059], [10.138, 1.912, 19.575], [0.206, 7.062, 18.15], [1.937, 5.348, 23.819], [8.942, 2.54, 23.876], [8.912, 9.634, 20.146], [0.187, 6.642, 23.442], [5.507, 6.694, 19.854], [8.048, 4.147, 14.005], [1.828, 5.783, 15.585], [1.926, 4.884, 20.054], [1.252, 2.169, 12.969], [10.153, 10.426, 16.108], [5.723, 3.578, 14.133], [7.124, 7.031, 15.325], [2.735, 3.132, 16.135], [1.374, 0.86, 15.507], [5.762, 10.371, 15.801], [3.535, 5.11, 16.577], [1.082, 8.826, 15.576], [4.137, 9.745, 17.936], [3.863, 0.039, 15.203], [5.582, 8.359, 16.197], [0.581, 3.404, 15.456], [2.333, 5.894, 12.882], [2.248, 9.78, 14.278], [7.334, 9.554, 14.354]]}, "structure_after_r2SCAN": {"cell_angstrom": [10.5, 10.5, 29.0], "elements": "O Si O O O Si Si Si Si O O Si O O O O Si O O O O O O Si O Si O O O O O Si O O O O Si O O Si O O Si O Si Si O O O Si Si Si Si O Si Si O Si O O O Si Si O O O O O O O O O O Hf O O O Hf Hf Hf O O O Hf O O O O Hf Hf Hf Hf O Hf Hf O O O O O Hf Hf O O O Hf Hf Hf O O O O O O O Hf O O O O O O O Hf O O Hf Hf Hf O O Hf O O O O Hf O O O O O O Hf O O O O O Sc La La O O Sc Sc O O O O La La Sc O", "tags": "10011101111111000001100011010111011110101011100001010001110100000111000122221112212121111111212211222121222122221112111221121212211122112211221211111111111111111111", "positions_angstrom": [[5.009, 7.127, 10.997], [4.524, 10.298, 5.787], [1.972, 4.996, 6.333], [3.466, 10.363, 9.99], [3.324, 3.845, 13.116], [2.777, 2.704, 12.154], [3.104, 3.962, 6.904], [8.725, 7.556, 11.508], [5.854, 8.487, 10.674], [0.992, 8.48, 10.349], [8.589, 6.657, 12.833], [0.598, 8.87, 11.91], [3.64, 1.267, 12.261], [7.524, 2.707, 10.109], [4.598, 0.019, 7.425], [3.506, 0.895, 5.124], [0.924, 6.164, 6.799], [7.426, 4.479, 6.18], [9.435, 8.549, 8.497], [9.838, 1.895, 11.216], [5.477, 9.796, 11.559], [1.912, 10.171, 6.729], [0.801, 6.593, 8.368], [9.848, 1.529, 6.132], [0.354, 4.974, 13.213], [0.139, 1.287, 12.458], [3.828, 8.836, 5.563], [7.601, 0.975, 12.08], [4.62, 3.964, 6.236], [7.213, 1.674, 14.625], [4.655, 4.559, 10.615], [10.509, 7.599, 9.352], [3.237, 8.404, 8.082], [9.648, 0.948, 13.741], [5.672, 5.539, 12.853], [2.296, 5.66, 10.65], [3.929, 10.291, 11.564], [7.57, 10.186, 7.381], [1.0, 10.434, 12.207], [2.565, 8.672, 6.607], [9.469, 8.946, 11.903], [9.697, 3.078, 6.538], [7.96, 0.649, 13.636], [7.357, 8.073, 10.9], [5.663, 5.624, 11.276], [2.15, 1.126, 6.007], [9.974, 0.565, 7.445], [9.91, 5.659, 6.415], [6.497, 2.114, 6.768], [3.151, 4.496, 9.985], [7.138, 0.727, 6.197], [8.34, 1.465, 10.73], [8.919, 4.444, 6.886], [8.658, 4.427, 8.505], [4.135, 9.626, 8.71], [7.347, 4.167, 9.412], [5.523, 8.919, 9.167], [9.437, 5.521, 13.718], [6.092, 4.233, 8.383], [1.003, 7.832, 13.056], [2.488, 2.455, 6.903], [8.942, 10.105, 8.263], [6.124, 3.7, 6.839], [1.508, 7.546, 6.125], [8.492, 1.073, 5.352], [7.093, 5.296, 10.549], [8.552, 0.264, 9.686], [9.577, 6.762, 10.386], [3.309, 4.565, 8.369], [6.03, 0.002, 5.251], [0.724, 1.404, 5.274], [2.616, 3.04, 10.574], [4.32, 3.524, 21.829], [6.07, 4.64, 22.11], [0.824, 6.05, 21.628], [6.064, 6.011, 23.579], [10.865, 10.438, 17.769], [7.613, 0.758, 19.53], [7.867, 6.23, 19.433], [7.823, 2.057, 23.22], [7.821, 0.801, 21.638], [8.052, 2.33, 18.475], [2.569, 0.761, 23.592], [6.309, 3.524, 18.314], [7.818, 8.774, 21.821], [5.992, 9.96, 19.96], [2.603, 10.128, 20.035], [9.589, 4.903, 19.89], [0.784, 7.7, 15.654], [4.272, 0.707, 19.499], [0.678, 6.109, 19.232], [3.651, 1.928, 16.582], [4.309, 6.051, 21.628], [9.66, 3.538, 18.044], [9.574, 4.639, 22.113], [9.567, 6.014, 23.58], [4.608, 4.657, 18.077], [6.195, 4.8, 20.011], [9.576, 0.762, 23.59], [6.071, 0.762, 23.593], [6.068, 9.892, 22.12], [4.478, 6.034, 19.509], [4.317, 0.8, 21.636], [3.249, 9.257, 12.592], [0.823, 3.524, 21.831], [4.314, 7.302, 23.214], [2.571, 4.642, 22.117], [0.96, 0.781, 19.454], [0.822, 0.802, 21.632], [0.817, 8.776, 21.824], [6.074, 3.204, 23.64], [2.563, 8.454, 23.643], [9.543, 7.442, 19.597], [7.746, 7.575, 17.759], [5.672, 2.441, 16.701], [4.322, 2.055, 23.22], [10.134, 2.498, 16.385], [9.814, 6.383, 15.096], [7.638, 10.129, 17.867], [2.573, 3.204, 23.647], [6.068, 8.452, 23.642], [11.084, 4.918, 17.615], [5.824, 2.031, 19.603], [7.816, 7.305, 23.209], [7.867, 4.812, 17.908], [7.813, 6.05, 21.624], [5.891, 8.654, 18.132], [9.569, 9.892, 22.116], [0.823, 2.053, 23.22], [4.25, 7.317, 17.949], [9.591, 8.971, 16.034], [9.451, 8.868, 18.095], [7.825, 3.525, 21.826], [9.564, 8.454, 23.641], [5.719, 5.765, 15.608], [2.836, 1.726, 18.459], [2.566, 9.892, 22.117], [4.316, 8.775, 21.83], [10.715, 2.515, 19.328], [0.7, 7.604, 17.688], [2.567, 6.012, 23.59], [9.572, 3.205, 23.647], [9.503, 10.259, 19.889], [0.816, 7.306, 23.214], [6.123, 7.311, 19.704], [8.29, 4.491, 14.153], [2.332, 6.377, 15.279], [2.522, 5.524, 19.84], [1.322, 2.302, 12.869], [10.674, 11.017, 15.903], [6.06, 3.827, 14.394], [7.487, 7.461, 15.229], [3.4, 3.793, 15.948], [1.954, 1.52, 15.452], [6.231, 10.776, 15.89], [3.994, 5.788, 16.456], [1.56, 9.496, 15.232], [4.824, 10.512, 17.708], [4.414, 0.68, 15.095], [5.916, 8.78, 16.131], [1.192, 3.916, 15.2], [2.75, 6.327, 12.708], [2.802, 10.546, 14.16], [7.495, 9.744, 14.233]]}, "run_times": ["melt and quench of 2 cells with the learned potential PET-MAD, 64 runs (164 atoms): 2,180 to 5,998 s each on 4 vCPUs (AMD EPYC, Intel Xeon).", "r²SCAN relaxation, 128 runs (164 atoms): 141 to 934 s each on 16 vCPUs (AMD EPYC, Intel Xeon).", "HSE06 single point, 4 runs (164 atoms): 595 to 769 s each on 16 vCPUs (AMD EPYC, Intel Xeon)."]}